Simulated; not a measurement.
{"series": "interstitial H in a stack of SiO₂ on Si(110), by its depth at interface 2, Si(110) under SiO₂", "what_changes": "its depth, and with it the local bonds and strain, and the potential of any built-in field, which in a glass is an accident of this small cell", "about": "These values are gathered from the members' own records, and the series may have further members that aren't given here. A pair of members is compared in the methods that have both. The methods disagree on it if two put it in opposite orders, each by more than any stated margin, and it's otherwise too close to tell if one is within that margin. Signs are counted likewise. A percentage is null where the mean size is within the margin. Agreement between methods doesn't show that they're right.", "quantities": [{"quantity": "the formation energy of charge −1, in eV, with atoms exchanged with their elements and the Fermi level at the valence edge of Si", "methods_and_checks": ["Plane-wave PAW DFT, with waves that fade out about a cutoff of 510 eV and end at 561, the one k-point (¼, ¼, ¼) and 0.01 eV of Gaussian smearing. The meta-GGA r²SCAN and the screened hybrid HSE06 each relaxed all the atoms, at a fixed lattice. Each cell is a periodic stack of 200 to 350 atoms or so, and a charge's images are corrected for in a model of layered dielectrics. Each charge has the lowest form that a search found near that site with the charge kept at the defect. Where a level lies outside the stack's gap, one of its charges is only metastable, and may lie several eV over a form that gives its carrier to the bands. A layer's band edges are calculated apart, in the same functional on a k-mesh, and lined up by the potential at its inner atoms. They are the bulk material's, and lack a thin layer's confinement, though a monolayer's are those of the lone sheet. A crystal's have r²SCAN's shift from spin–orbit coupling, which nothing else has, and a glass's lie in the tails of its bands. Against 10 measured levels of dangling bonds at Si and SiC under SiO₂, HSE06 was 0.58 eV off on average (28% of the gap). That failed our check, as it did no better between like cases than predicting no change. On Si its +1/0 levels were on average 0.31 eV too low (28%), and its 0/−1 levels 0.13 eV too high (12%). On SiC those of a C adatom over a second-layer C, which may not be the measured centre, were 2.01 eV too high (62%). Against 46 measured levels of main-group defects in bulk crystals, placed in the middle of such stacks' channels, HSE06 gave a value for 43, and was 0.13 eV off on average (7% of the gap). That missed our marks, but beat predicting no change between like cases. Against 24 measured levels of transition metals placed likewise, HSE06 was 0.18 eV off on average (13% of the gap). That passed our check. Against 9 measured levels in insulators, which are less surely assigned, HSE06 gave a value for 7, and was 0.54 eV off on average (8% of the insulator's calculated gap), mostly too low. That missed our marks, but beat predicting no change between like cases. Against 36 measured valence offsets at insulators, HSE06 was 0.73 eV off on average (36% of their size), mostly too low. That missed our marks, but beat predicting no change between like cases. HSE06's isotropic hyperfine couplings were a median of 22% from 9 measured ones. That missed our marks, but beat predicting no change between like cases."], "members": [{"member": "5.9 Å into the amorphous SiO₂ from interface 1, Si(110) under SiO₂ (started beside O201)", "HSE06": 3.04, "HISS": 3.37, "r²SCAN": 2.68}, {"member": "1.9 Å into the amorphous SiO₂ from interface 2, Si(110) under SiO₂ (started beside O199)", "note": "In HSE06's charge 0 the defect's rebonding has left Si5 short of a bond, about 7 Å away and 1.0 Å into the Si from interface 2, Si(110) under SiO₂. In charge 0 an unpaired electron is centred there. A carrier on such an atom counts as staying at the defect, but the place given and the model of the images don't follow it there. In HSE06's charge 0 the H is no atom or hydride, but still a proton on an anion, and each electron beyond charge +1 lies on the stack's own atoms beside it.", "HSE06": 3.02, "HISS": 3.33, "r²SCAN": 2.64}, {"member": "0.1 Å into the Si from interface 2, Si(110) under SiO₂ (started beside O188)", "HSE06": 2.12, "HISS": 2.47, "r²SCAN": 1.74}, {"member": "0.1 Å into the Si from interface 2, Si(110) under SiO₂ (started beside Si11)", "HSE06": 2.04, "HISS": 2.35, "r²SCAN": 1.71}, {"member": "0.1 Å into the Si from interface 2, Si(110) under SiO₂ (started beside O221)", "HSE06": 2.04, "HISS": 2.35, "r²SCAN": 1.71}, {"member": "4.5 Å into the Si from interface 2, Si(110) under SiO₂ (started beside Si22)", "HSE06": 2.44, "HISS": 2.82, "r²SCAN": 2.18}, {"member": "8.2 Å into the Si from interface 2, Si(110) under SiO₂ (started beside Si60)", "HSE06": 2.44, "HISS": 2.83, "r²SCAN": 2.19}], "agreement": {"margin": 0.05, "all methods": {"on_each_member's_sign": {"agree": 7, "disagree": 0}, "on_each_pair's_order": {"agree": 16, "disagree": 0, "too_close_to_tell": 5}}, "HISS against HSE06": {"on_each_member's_sign": {"agree": 7, "disagree": 0}, "on_each_pair's_order": {"agree": 18, "disagree": 0, "too_close_to_tell": 3}, "mean_absolute_difference_as_percent_of_the_mean_size": 13.9, "mean_absolute_difference_in_changes_between_members_as_percent_of_their_mean_size": 8.0}, "r²SCAN against HSE06": {"on_each_member's_sign": {"agree": 7, "disagree": 0}, "on_each_pair's_order": {"agree": 16, "disagree": 0, "too_close_to_tell": 5}, "mean_difference": -0.327, "mean_absolute_difference_as_percent_of_the_mean_size": 13.4, "mean_absolute_difference_in_changes_between_members_as_percent_of_their_mean_size": 12.5}}}, {"quantity": "the level 0/−1, in eV over the valence edge of Si", "methods_and_checks": ["Plane-wave PAW DFT, with waves that fade out about a cutoff of 510 eV and end at 561, the one k-point (¼, ¼, ¼) and 0.01 eV of Gaussian smearing. The meta-GGA r²SCAN and the screened hybrid HSE06 each relaxed all the atoms, at a fixed lattice. Each cell is a periodic stack of 200 to 350 atoms or so, and a charge's images are corrected for in a model of layered dielectrics. Each charge has the lowest form that a search found near that site with the charge kept at the defect. Where a level lies outside the stack's gap, one of its charges is only metastable, and may lie several eV over a form that gives its carrier to the bands. A layer's band edges are calculated apart, in the same functional on a k-mesh, and lined up by the potential at its inner atoms. They are the bulk material's, and lack a thin layer's confinement, though a monolayer's are those of the lone sheet. A crystal's have r²SCAN's shift from spin–orbit coupling, which nothing else has, and a glass's lie in the tails of its bands. Against 10 measured levels of dangling bonds at Si and SiC under SiO₂, HSE06 was 0.58 eV off on average (28% of the gap). That failed our check, as it did no better between like cases than predicting no change. On Si its +1/0 levels were on average 0.31 eV too low (28%), and its 0/−1 levels 0.13 eV too high (12%). On SiC those of a C adatom over a second-layer C, which may not be the measured centre, were 2.01 eV too high (62%). Against 46 measured levels of main-group defects in bulk crystals, placed in the middle of such stacks' channels, HSE06 gave a value for 43, and was 0.13 eV off on average (7% of the gap). That missed our marks, but beat predicting no change between like cases. Against 24 measured levels of transition metals placed likewise, HSE06 was 0.18 eV off on average (13% of the gap). That passed our check. Against 9 measured levels in insulators, which are less surely assigned, HSE06 gave a value for 7, and was 0.54 eV off on average (8% of the insulator's calculated gap), mostly too low. That missed our marks, but beat predicting no change between like cases. Against 36 measured valence offsets at insulators, HSE06 was 0.73 eV off on average (36% of their size), mostly too low. That missed our marks, but beat predicting no change between like cases. HSE06's isotropic hyperfine couplings were a median of 22% from 9 measured ones. That missed our marks, but beat predicting no change between like cases."], "members": [{"member": "in charge 0, 5.2 Å into the amorphous SiO₂ from interface 2, Si(110) under SiO₂; in charge −1, 5.9 Å into the amorphous SiO₂ from interface 1, Si(110) under SiO₂ (started beside O201)", "note": "In HSE06 these two charges are never the lowest together. "}, {"member": "in charge 0, 3.0 Å into the amorphous SiO₂ from interface 2, Si(110) under SiO₂; in charge −1, 1.9 Å into the amorphous SiO₂ from interface 2, Si(110) under SiO₂ (started beside O199)", "note": "In HSE06 these two charges are never the lowest together. In HSE06's charge 0 the defect's rebonding has left Si5 short of a bond, about 7 Å away and 1.0 Å into the Si from interface 2, Si(110) under SiO₂. In charge 0 an unpaired electron is centred there. A carrier on such an atom counts as staying at the defect, but the place given and the model of the images don't follow it there. In HSE06's charge 0 the H is no atom or hydride, but still a proton on an anion, and each electron beyond charge +1 lies on the stack's own atoms beside it.", "HSE06": 1.11, "HISS": 1.37, "TASK": 0.81, "r²SCAN": 0.84}, {"member": "in charge 0, 0.0 Å into the Si from interface 2, Si(110) under SiO₂; in charge −1, 0.1 Å into the Si from interface 2, Si(110) under SiO₂ (started beside O188)", "note": "In HSE06 these two charges are never the lowest together.", "HSE06": 0.58, "HISS": 0.9, "TASK": 0.28, "r²SCAN": 0.33}, {"member": "in charge 0, 0.0 Å into the Si from interface 2, Si(110) under SiO₂; in charge −1, 0.1 Å into the Si from interface 2, Si(110) under SiO₂ (started beside O221)", "note": "In HSE06 these two charges are never the lowest together.", "HSE06": 0.56, "HISS": 0.83}, {"member": "in charge 0, 0.0 Å into the Si from interface 2, Si(110) under SiO₂; in charge −1, 0.1 Å into the Si from interface 2, Si(110) under SiO₂ (started beside Si11)", "note": "In HSE06 these two charges are never the lowest together.", "HSE06": 0.56, "HISS": 0.83}, {"member": "in charge 0, 3.4 Å into the Si from interface 2, Si(110) under SiO₂; in charge −1, 4.5 Å into the Si from interface 2, Si(110) under SiO₂ (started beside Si22)", "note": "In HSE06 these two charges are never the lowest together.", "HSE06": 0.85, "HISS": 1.18, "TASK": 0.83, "r²SCAN": 0.74}, {"member": "in charge 0, 7.5 Å into the Si from interface 2, Si(110) under SiO₂; in charge −1, 8.2 Å into the Si from interface 2, Si(110) under SiO₂ (started beside Si60)", "note": "In HSE06 these two charges are never the lowest together.", "HSE06": 0.6, "HISS": 0.89, "TASK": 0.51, "r²SCAN": 0.47}]}, {"quantity": "the level +1/−1, in eV over the valence edge of Si", "methods_and_checks": ["Plane-wave PAW DFT, with waves that fade out about a cutoff of 510 eV and end at 561, the one k-point (¼, ¼, ¼) and 0.01 eV of Gaussian smearing. The meta-GGA r²SCAN and the screened hybrid HSE06 each relaxed all the atoms, at a fixed lattice. Each cell is a periodic stack of 200 to 350 atoms or so, and a charge's images are corrected for in a model of layered dielectrics. Each charge has the lowest form that a search found near that site with the charge kept at the defect. Where a level lies outside the stack's gap, one of its charges is only metastable, and may lie several eV over a form that gives its carrier to the bands. A layer's band edges are calculated apart, in the same functional on a k-mesh, and lined up by the potential at its inner atoms. They are the bulk material's, and lack a thin layer's confinement, though a monolayer's are those of the lone sheet. A crystal's have r²SCAN's shift from spin–orbit coupling, which nothing else has, and a glass's lie in the tails of its bands. Against 10 measured levels of dangling bonds at Si and SiC under SiO₂, HSE06 was 0.58 eV off on average (28% of the gap). That failed our check, as it did no better between like cases than predicting no change. On Si its +1/0 levels were on average 0.31 eV too low (28%), and its 0/−1 levels 0.13 eV too high (12%). On SiC those of a C adatom over a second-layer C, which may not be the measured centre, were 2.01 eV too high (62%). Against 46 measured levels of main-group defects in bulk crystals, placed in the middle of such stacks' channels, HSE06 gave a value for 43, and was 0.13 eV off on average (7% of the gap). That missed our marks, but beat predicting no change between like cases. Against 24 measured levels of transition metals placed likewise, HSE06 was 0.18 eV off on average (13% of the gap). That passed our check. Against 9 measured levels in insulators, which are less surely assigned, HSE06 gave a value for 7, and was 0.54 eV off on average (8% of the insulator's calculated gap), mostly too low. That missed our marks, but beat predicting no change between like cases. Against 36 measured valence offsets at insulators, HSE06 was 0.73 eV off on average (36% of their size), mostly too low. That missed our marks, but beat predicting no change between like cases. HSE06's isotropic hyperfine couplings were a median of 22% from 9 measured ones. That missed our marks, but beat predicting no change between like cases."], "members": [{"member": "in charge +1, 4.3 Å into the amorphous SiO₂ from interface 2, Si(110) under SiO₂; in charge −1, 5.9 Å into the amorphous SiO₂ from interface 1, Si(110) under SiO₂ (started beside O201)", "HSE06": 1.15, "HISS": 1.38, "TASK": 0.75, "r²SCAN": 0.81}, {"member": "in charge +1, 3.0 Å into the amorphous SiO₂ from interface 2, Si(110) under SiO₂; in charge −1, 1.9 Å into the amorphous SiO₂ from interface 2, Si(110) under SiO₂ (started beside O199)", "note": "In HSE06's charge 0 the defect's rebonding has left Si5 short of a bond, about 7 Å away and 1.0 Å into the Si from interface 2, Si(110) under SiO₂. In charge 0 an unpaired electron is centred there. A carrier on such an atom counts as staying at the defect, but the place given and the model of the images don't follow it there. In HSE06's charge 0 the H is no atom or hydride, but still a proton on an anion, and each electron beyond charge +1 lies on the stack's own atoms beside it.", "HSE06": 1.3, "HISS": 1.54, "TASK": 0.94}, {"member": "in charge +1, 1.3 Å into the amorphous SiO₂ from interface 2, Si(110) under SiO₂; in charge −1, 0.1 Å into the Si from interface 2, Si(110) under SiO₂ (started beside O221)", "HSE06": 0.85, "HISS": 1.09, "TASK": 0.45, "r²SCAN": 0.52}, {"member": "in charge +1, 1.2 Å into the amorphous SiO₂ from interface 2, Si(110) under SiO₂; in charge −1, 0.1 Å into the Si from interface 2, Si(110) under SiO₂ (started beside O188)", "HSE06": 0.88, "HISS": 1.14, "TASK": 0.46, "r²SCAN": 0.52}, {"member": "in charge +1, 1.2 Å into the Si from interface 2, Si(110) under SiO₂; in charge −1, 0.1 Å into the Si from interface 2, Si(110) under SiO₂ (started beside Si11)", "HSE06": 0.76, "HISS": 1.0, "TASK": 0.54, "r²SCAN": 0.49}, {"member": "in charge +1, 1.4 Å into the Si from interface 2, Si(110) under SiO₂; in charge −1, 4.5 Å into the Si from interface 2, Si(110) under SiO₂ (started beside Si22)", "HSE06": 0.89, "TASK": 0.76, "r²SCAN": 0.66}, {"member": "in charge +1, 7.6 Å into the Si from interface 2, Si(110) under SiO₂; in charge −1, 8.2 Å into the Si from interface 2, Si(110) under SiO₂ (started beside Si60)", "HSE06": 0.78, "HISS": 1.06, "TASK": 0.62, "r²SCAN": 0.56}]}, {"quantity": "the formation energy of charge 0, in eV, with atoms exchanged with their elements", "methods_and_checks": ["Plane-wave PAW DFT, with waves that fade out about a cutoff of 510 eV and end at 561, the one k-point (¼, ¼, ¼) and 0.01 eV of Gaussian smearing. The meta-GGA r²SCAN and the screened hybrid HSE06 each relaxed all the atoms, at a fixed lattice. Each cell is a periodic stack of 200 to 350 atoms or so, and a charge's images are corrected for in a model of layered dielectrics. Each charge has the lowest form that a search found near that site with the charge kept at the defect. Where a level lies outside the stack's gap, one of its charges is only metastable, and may lie several eV over a form that gives its carrier to the bands. A layer's band edges are calculated apart, in the same functional on a k-mesh, and lined up by the potential at its inner atoms. They are the bulk material's, and lack a thin layer's confinement, though a monolayer's are those of the lone sheet. A crystal's have r²SCAN's shift from spin–orbit coupling, which nothing else has, and a glass's lie in the tails of its bands. Against 10 measured levels of dangling bonds at Si and SiC under SiO₂, HSE06 was 0.58 eV off on average (28% of the gap). That failed our check, as it did no better between like cases than predicting no change. On Si its +1/0 levels were on average 0.31 eV too low (28%), and its 0/−1 levels 0.13 eV too high (12%). On SiC those of a C adatom over a second-layer C, which may not be the measured centre, were 2.01 eV too high (62%). Against 46 measured levels of main-group defects in bulk crystals, placed in the middle of such stacks' channels, HSE06 gave a value for 43, and was 0.13 eV off on average (7% of the gap). That missed our marks, but beat predicting no change between like cases. Against 24 measured levels of transition metals placed likewise, HSE06 was 0.18 eV off on average (13% of the gap). That passed our check. Against 9 measured levels in insulators, which are less surely assigned, HSE06 gave a value for 7, and was 0.54 eV off on average (8% of the insulator's calculated gap), mostly too low. That missed our marks, but beat predicting no change between like cases. Against 36 measured valence offsets at insulators, HSE06 was 0.73 eV off on average (36% of their size), mostly too low. That missed our marks, but beat predicting no change between like cases. HSE06's isotropic hyperfine couplings were a median of 22% from 9 measured ones. That missed our marks, but beat predicting no change between like cases."], "members": [{"member": "5.2 Å into the amorphous SiO₂ from interface 2, Si(110) under SiO₂ (started beside O201)"}, {"member": "3.0 Å into the amorphous SiO₂ from interface 2, Si(110) under SiO₂ (started beside O199)", "note": "In HSE06's charge 0 the defect's rebonding has left Si5 short of a bond, about 7 Å away and 1.0 Å into the Si from interface 2, Si(110) under SiO₂. In charge 0 an unpaired electron is centred there. A carrier on such an atom counts as staying at the defect, but the place given and the model of the images don't follow it there. In HSE06's charge 0 the H is no atom or hydride, but still a proton on an anion, and each electron beyond charge +1 lies on the stack's own atoms beside it.", "HSE06": 1.91, "HISS": 1.96, "r²SCAN": 1.81}, {"member": "0.0 Å into the Si from interface 2, Si(110) under SiO₂ (started beside O188)", "HSE06": 1.54, "HISS": 1.57, "r²SCAN": 1.41}, {"member": "0.0 Å into the Si from interface 2, Si(110) under SiO₂ (started beside O221)", "HSE06": 1.48, "HISS": 1.51, "r²SCAN": 1.36}, {"member": "0.0 Å into the Si from interface 2, Si(110) under SiO₂ (started beside Si11)", "HSE06": 1.48, "HISS": 1.51, "r²SCAN": 1.36}, {"member": "3.4 Å into the Si from interface 2, Si(110) under SiO₂ (started beside Si22)", "HSE06": 1.59, "HISS": 1.64, "r²SCAN": 1.44}, {"member": "7.5 Å into the Si from interface 2, Si(110) under SiO₂ (started beside Si60)", "HSE06": 1.84, "HISS": 1.94, "r²SCAN": 1.72}]}, {"quantity": "the level +1/0, in eV over the valence edge of Si", "methods_and_checks": ["Plane-wave PAW DFT, with waves that fade out about a cutoff of 510 eV and end at 561, the one k-point (¼, ¼, ¼) and 0.01 eV of Gaussian smearing. The meta-GGA r²SCAN and the screened hybrid HSE06 each relaxed all the atoms, at a fixed lattice. Each cell is a periodic stack of 200 to 350 atoms or so, and a charge's images are corrected for in a model of layered dielectrics. Each charge has the lowest form that a search found near that site with the charge kept at the defect. Where a level lies outside the stack's gap, one of its charges is only metastable, and may lie several eV over a form that gives its carrier to the bands. A layer's band edges are calculated apart, in the same functional on a k-mesh, and lined up by the potential at its inner atoms. They are the bulk material's, and lack a thin layer's confinement, though a monolayer's are those of the lone sheet. A crystal's have r²SCAN's shift from spin–orbit coupling, which nothing else has, and a glass's lie in the tails of its bands. Against 10 measured levels of dangling bonds at Si and SiC under SiO₂, HSE06 was 0.58 eV off on average (28% of the gap). That failed our check, as it did no better between like cases than predicting no change. On Si its +1/0 levels were on average 0.31 eV too low (28%), and its 0/−1 levels 0.13 eV too high (12%). On SiC those of a C adatom over a second-layer C, which may not be the measured centre, were 2.01 eV too high (62%). Against 46 measured levels of main-group defects in bulk crystals, placed in the middle of such stacks' channels, HSE06 gave a value for 43, and was 0.13 eV off on average (7% of the gap). That missed our marks, but beat predicting no change between like cases. Against 24 measured levels of transition metals placed likewise, HSE06 was 0.18 eV off on average (13% of the gap). That passed our check. Against 9 measured levels in insulators, which are less surely assigned, HSE06 gave a value for 7, and was 0.54 eV off on average (8% of the insulator's calculated gap), mostly too low. That missed our marks, but beat predicting no change between like cases. Against 36 measured valence offsets at insulators, HSE06 was 0.73 eV off on average (36% of their size), mostly too low. That missed our marks, but beat predicting no change between like cases. HSE06's isotropic hyperfine couplings were a median of 22% from 9 measured ones. That missed our marks, but beat predicting no change between like cases."], "members": [{"member": "in charge +1, 4.3 Å into the amorphous SiO₂ from interface 2, Si(110) under SiO₂; in charge 0, 5.2 Å into the amorphous SiO₂ from interface 2, Si(110) under SiO₂ (started beside O201)", "note": "In HSE06 these two charges are never the lowest together. "}, {"member": "in charge +1, 3.0 Å into the amorphous SiO₂ from interface 2, Si(110) under SiO₂; in charge 0, 3.0 Å into the amorphous SiO₂ from interface 2, Si(110) under SiO₂ (started beside O199)", "note": "In HSE06 these two charges are never the lowest together. In HSE06's charge 0 the defect's rebonding has left Si5 short of a bond, about 7 Å away and 1.0 Å into the Si from interface 2, Si(110) under SiO₂. In charge 0 an unpaired electron is centred there. A carrier on such an atom counts as staying at the defect, but the place given and the model of the images don't follow it there. In HSE06's charge 0 the H is no atom or hydride, but still a proton on an anion, and each electron beyond charge +1 lies on the stack's own atoms beside it.", "HSE06": 1.49, "HISS": 1.71, "TASK": 1.06, "r²SCAN": 1.07}, {"member": "in charge +1, 1.3 Å into the amorphous SiO₂ from interface 2, Si(110) under SiO₂; in charge 0, 0.0 Å into the Si from interface 2, Si(110) under SiO₂ (started beside O221)", "note": "In HSE06 these two charges are never the lowest together.", "HSE06": 1.14, "HISS": 1.36, "TASK": 0.56, "r²SCAN": 0.69}, {"member": "in charge +1, 1.2 Å into the amorphous SiO₂ from interface 2, Si(110) under SiO₂; in charge 0, 0.0 Å into the Si from interface 2, Si(110) under SiO₂ (started beside O188)", "note": "In HSE06 these two charges are never the lowest together.", "HISS": 1.38, "TASK": 0.64, "r²SCAN": 0.7}, {"member": "in charge +1, 1.2 Å into the Si from interface 2, Si(110) under SiO₂; in charge 0, 0.0 Å into the Si from interface 2, Si(110) under SiO₂ (started beside Si11)", "note": "In HSE06 these two charges are never the lowest together.", "TASK": 0.73, "r²SCAN": 0.64}, {"member": "in charge +1, 1.4 Å into the Si from interface 2, Si(110) under SiO₂; in charge 0, 3.4 Å into the Si from interface 2, Si(110) under SiO₂ (started beside Si22)", "note": "In HSE06 these two charges are never the lowest together.", "HSE06": 0.93, "HISS": 1.16, "TASK": 0.69, "r²SCAN": 0.59}, {"member": "in charge +1, 7.6 Å into the Si from interface 2, Si(110) under SiO₂; in charge 0, 7.5 Å into the Si from interface 2, Si(110) under SiO₂ (started beside Si60)", "note": "In HSE06 these two charges are never the lowest together.", "HISS": 1.23, "TASK": 0.73, "r²SCAN": 0.65}]}, {"quantity": "the formation energy of charge +1, in eV, with atoms exchanged with their elements and the Fermi level at the valence edge of Si", "methods_and_checks": ["Plane-wave PAW DFT, with waves that fade out about a cutoff of 510 eV and end at 561, the one k-point (¼, ¼, ¼) and 0.01 eV of Gaussian smearing. The meta-GGA r²SCAN and the screened hybrid HSE06 each relaxed all the atoms, at a fixed lattice. Each cell is a periodic stack of 200 to 350 atoms or so, and a charge's images are corrected for in a model of layered dielectrics. Each charge has the lowest form that a search found near that site with the charge kept at the defect. Where a level lies outside the stack's gap, one of its charges is only metastable, and may lie several eV over a form that gives its carrier to the bands. A layer's band edges are calculated apart, in the same functional on a k-mesh, and lined up by the potential at its inner atoms. They are the bulk material's, and lack a thin layer's confinement, though a monolayer's are those of the lone sheet. A crystal's have r²SCAN's shift from spin–orbit coupling, which nothing else has, and a glass's lie in the tails of its bands. Against 10 measured levels of dangling bonds at Si and SiC under SiO₂, HSE06 was 0.58 eV off on average (28% of the gap). That failed our check, as it did no better between like cases than predicting no change. On Si its +1/0 levels were on average 0.31 eV too low (28%), and its 0/−1 levels 0.13 eV too high (12%). On SiC those of a C adatom over a second-layer C, which may not be the measured centre, were 2.01 eV too high (62%). Against 46 measured levels of main-group defects in bulk crystals, placed in the middle of such stacks' channels, HSE06 gave a value for 43, and was 0.13 eV off on average (7% of the gap). That missed our marks, but beat predicting no change between like cases. Against 24 measured levels of transition metals placed likewise, HSE06 was 0.18 eV off on average (13% of the gap). That passed our check. Against 9 measured levels in insulators, which are less surely assigned, HSE06 gave a value for 7, and was 0.54 eV off on average (8% of the insulator's calculated gap), mostly too low. That missed our marks, but beat predicting no change between like cases. Against 36 measured valence offsets at insulators, HSE06 was 0.73 eV off on average (36% of their size), mostly too low. That missed our marks, but beat predicting no change between like cases. HSE06's isotropic hyperfine couplings were a median of 22% from 9 measured ones. That missed our marks, but beat predicting no change between like cases."], "members": [{"member": "4.3 Å into the amorphous SiO₂ from interface 2, Si(110) under SiO₂ (started beside O201)", "HSE06": 0.74, "HISS": 0.61, "r²SCAN": 1.07}, {"member": "3.0 Å into the amorphous SiO₂ from interface 2, Si(110) under SiO₂ (started beside O199)", "note": "In HSE06's charge 0 the defect's rebonding has left Si5 short of a bond, about 7 Å away and 1.0 Å into the Si from interface 2, Si(110) under SiO₂. In charge 0 an unpaired electron is centred there. A carrier on such an atom counts as staying at the defect, but the place given and the model of the images don't follow it there. In HSE06's charge 0 the H is no atom or hydride, but still a proton on an anion, and each electron beyond charge +1 lies on the stack's own atoms beside it.", "HSE06": 0.42, "HISS": 0.25, "r²SCAN": 0.74}, {"member": "1.3 Å into the amorphous SiO₂ from interface 2, Si(110) under SiO₂ (started beside O221)", "HSE06": 0.33, "HISS": 0.16, "r²SCAN": 0.67}, {"member": "1.2 Å into the amorphous SiO₂ from interface 2, Si(110) under SiO₂ (started beside O188)", "HSE06": 0.37, "HISS": 0.19, "r²SCAN": 0.71}, {"member": "1.2 Å into the Si from interface 2, Si(110) under SiO₂ (started beside Si11)", "r²SCAN": 0.73}, {"member": "1.4 Å into the Si from interface 2, Si(110) under SiO₂ (started beside Si22)", "HSE06": 0.65, "HISS": 0.48, "r²SCAN": 0.85}, {"member": "7.6 Å into the Si from interface 2, Si(110) under SiO₂ (started beside Si60)", "HSE06": 0.87, "HISS": 0.7, "r²SCAN": 1.07}]}]}